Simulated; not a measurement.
{"formula": "SnGe3Te4", "space_group": "R3m", "property": "phonon-limited carrier mobility", "of": {"carriers": "electrons"}, "method": {"name": "An attempt at the Boltzmann equation with all phonons and electron–phonon matrix elements in PBEsol at the structure given", "program": "ABINIT 10.8.3"}, "notes": ["The remaining notes are on the crystal's structure and ground state.", "The ground state's two gaps alone don't show whether spin–orbit coupling has inverted the bands."], "caution": "Some of these results are doubtful; see the notes after them.", "values": {"drift_mobility_300K_cm2_per_V_s": null}, "structure": {"cell": {"a": 8.494, "c": 11.069}, "sites": [["Sn", "3a", 0, 0, 0], ["Ge", "9b", 0.1666, 0.8334, 0.315], ["Te", "3a", 0, 0, 0.5189], ["Te", "9b", 0.1694, 0.8306, 0.8517]], "relaxed_in": "r²SCAN+rVV10", "starting_structure": "an ordered model of a disordered alloy, made by putting other elements into a structure from the Materials Project or the Crystallography Open Database and relaxing it with the learned potential PET-OMat"}, "ground_state": {"method": "r²SCAN+rVV10", "program": "our DFT code", "energy_above_hull_meV_per_atom": 38, "magnetic_order": "none"}, "notes_on_the_results": {"notes": ["No value is given, since we calculate the scattering in PBEsol, in which this crystal's valence and conduction bands overlap or lie under 0.1 eV apart, or else meet once spin–orbit coupling is added.", "The remaining notes are on the crystal's structure and ground state.", "In r²SCAN+rVV10, a gap as narrow as this crystal's is often half the real one, or less."], "on_the_method": {"known_error": "It leaves out defects, dopants, polarons and two-phonon scattering, and our tests, in which ten mobilities came out 0.7 to 3.2 times those measured, had no run that failed a check, as this one did."}}, "run_times": {"this_property": ["ABINIT, PBEsol search for band valleys with its ground state (8 atoms): 2.9 min on 32 vCPUs (Intel Xeon)."]}}